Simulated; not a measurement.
{"material": "amorphous Hf₀.₆La₀.₄O₁.₈ on Ge", "family": "amorphous insulators on silicon, germanium and other cubic channels", "design": {"channel": "Ge", "host": "Hf", "guest": "La", "share": 0.4, "nitrogen": 0}, "what": "one cell of amorphous Hf₀.₆La₀.₄O₁.₈", "formula": "Hf21La14O63", "method": "Quenched from the melt with the learned potential PET-MAD, which also gave the vibrations, and relaxed with its cell in r²SCAN (our DFT code). The gap with vibrations is from one snapshot, so its difference from the gap at rest is noisy. A gap is at Γ. It passes over one filled level for every 20 anions, and up to as many empty ones that are spread over fewer than ten atoms. The optical permittivity is from r²SCAN in VASP.", "check_against_measurements": {"summary": "This method failed its check, against internal photoemission from one group on 12 channels and photoemission from seven groups on silicon. Between channels, a change in the insulator's conduction edge over the channel's valence edge was 0.68 eV off (root mean square), where 0.5 was allowed and predicting no change gives 0.70. A change of insulator was 0.69 eV off for electrons, against 0.64, and 0.87 for holes, against 0.92. Without silica, both were about twice as far off as predicting no change. Against internal photoemission, the conduction edges of insulators other than silica lay 0.5 eV too low on silicon, on average, and 0.5 eV too high on germanium. Barriers for holes were 0.7 eV too high on average, and Al₂O₃'s and HfO₂'s on silicon 0.9 to 2.3 eV too high. Nine of the alloy channels weren't compared, SiGe among them. The channel's gap, which the barrier for electrons subtracts, is unchecked, as are the density, the permittivity and the bonds.", "properties": {}}, "caveats": ["By our own rule, a cell is partly crystallised if its cations' strongest Bragg peak is over half a perfect crystal's. Glassy ones have 0.15 to 0.4 of it, and some lie between.", "The hybrid's gaps of these glasses can miss those of real films by about 2 eV either way. Silica's is 9.9 eV against a measured 8.9 (Afanas'ev and Stesmans, 2000)."], "quench_ps": 14.1, "partly_crystallised": false, "density_g_cm3": 7.755, "optical_permittivity_zz": 4.044, "gap_ev": {"r2scan": 4.482, "hse06": 5.529, "dielectric_dependent_pbe0": 6.25, "dielectric_dependent_pbe0_with_vibrations": 6.001}, "cations": {"Hf": {"anions_around": 6.048, "median_bond_angstrom": 2.079}, "La": {"anions_around": 7.214, "median_bond_angstrom": 2.507}}, "largest_force_left_ev_angstrom": 0.045, "structure_from_learned_potential": {"lattice_angstrom": [[11.282, 0.0, 0.0], [0.0, 11.282, 0.0], [0.0, 0.0, 11.282]], "sites_fractional": [["O", 0.0837, 0.1273, 0.4739], ["Hf", 0.9065, 0.379, 0.299], ["Hf", 0.5112, 0.34, 0.6832], ["Hf", 0.6207, 0.4248, 0.1863], ["O", 0.2573, 0.2148, 0.3172], ["O", 0.0296, 0.1664, 0.0521], ["O", 0.9196, 0.2795, 0.4437], ["Hf", 0.1853, 0.9562, 0.9078], ["Hf", 0.9928, 0.578, 0.5459], ["La", 0.6762, 0.5946, 0.4844], ["O", 0.2544, 0.2573, 0.5736], ["O", 0.6771, 0.9654, 0.7926], ["Hf", 0.1325, 0.3008, 0.4509], ["La", 0.4939, 0.8013, 0.79], ["O", 0.5669, 0.3437, 0.04], ["O", 0.9995, 0.3138, 0.8616], ["O", 0.2605, 0.4433, 0.4105], ["O", 0.5081, 0.9381, 0.6175], ["Hf", 0.2169, 0.8104, 0.1848], ["O", 0.2052, 0.8016, 0.361], ["La", 0.0936, 0.6572, 0.9469], ["Hf", 0.1799, 0.1692, 0.1662], ["O", 0.1793, 0.9202, 0.6077], ["O", 0.8804, 0.8233, 0.242], ["O", 0.1289, 0.0027, 0.2415], ["La", 0.4319, 0.215, 0.4025], ["O", 0.2613, 0.0477, 0.0479], ["O", 0.4691, 0.6334, 0.4358], ["O", 0.0231, 0.6887, 0.7064], ["Hf", 0.6671, 0.2693, 0.9121], ["O", 0.9701, 0.4568, 0.1241], ["O", 0.874, 0.6951, 0.4701], ["La", 0.5014, 0.7127, 0.1294], ["O", 0.7082, 0.0427, 0.1415], ["O", 0.1699, 0.6305, 0.5382], ["O", 0.2219, 0.7922, 0.8377], ["Hf", 0.9074, 0.0869, 0.5024], ["O", 0.9192, 0.1424, 0.6773], ["O", 0.5459, 0.8606, 0.9882], ["O", 0.6148, 0.4052, 0.5595], ["O", 0.8461, 0.0411, 0.3349], ["La", 0.8135, 0.3293, 0.6295], ["O", 0.6601, 0.2169, 0.7407], ["O", 0.011, 0.5078, 0.3734], ["O", 0.5135, 0.6247, 0.9292], ["Hf", 0.6923, 0.5688, 0.9022], ["O", 0.3598, 0.9989, 0.846], ["O", 0.9847, 0.9221, 0.4721], ["Hf", 0.9803, 0.1331, 0.8393], ["O", 0.8179, 0.1644, 0.9378], ["O", 0.0791, 0.6699, 0.1661], ["La", 0.9258, 0.984, 0.1297], ["O", 0.5978, 0.284, 0.2942], ["O", 0.8632, 0.6454, 0.9317], ["O", 0.3877, 0.274, 0.8246], ["O", 0.8365, 0.5214, 0.61], ["O", 0.5989, 0.4241, 0.8197], ["O", 0.2952, 0.664, 0.102], ["Hf", 0.1537, 0.9624, 0.4197], ["O", 0.3868, 0.8559, 0.2146], ["O", 0.679, 0.6918, 0.7687], ["O", 0.56, 0.049, 0.3607], ["O", 0.4675, 0.5016, 0.1871], ["O", 0.68, 0.5779, 0.0861], ["Hf", 0.8243, 0.8505, 0.4074], ["La", 0.4597, 0.8638, 0.4154], ["Hf", 0.6956, 0.1309, 0.2935], ["La", 0.866, 0.6451, 0.1564], ["O", 0.5546, 0.1282, 0.9604], ["Hf", 0.1867, 0.7601, 0.6641], ["La", 0.3971, 0.4619, 0.9756], ["O", 0.1635, 0.1306, 0.8221], ["Hf", 0.3375, 0.5643, 0.5247], ["O", 0.6599, 0.7848, 0.3817], ["Hf", 0.3797, 0.1485, 0.952], ["O", 0.7327, 0.1617, 0.5068], ["Hf", 0.6425, 0.0547, 0.6336], ["O", 0.4927, 0.1779, 0.6008], ["O", 0.8143, 0.8839, 0.9841], ["Hf", 0.9207, 0.3166, 0.028], ["O", 0.0721, 0.3041, 0.2592], ["O", 0.3775, 0.4571, 0.6585], ["O", 0.3581, 0.7141, 0.6418], ["O", 0.7591, 0.4931, 0.3014], ["O", 0.7782, 0.9471, 0.5664], ["O", 0.2958, 0.2723, 0.0641], ["La", 0.1768, 0.5058, 0.2304], ["O", 0.7861, 0.4028, 0.944], ["O", 0.0602, 0.407, 0.5915], ["O", 0.0099, 0.9577, 0.8538], ["La", 0.1824, 0.3546, 0.755], ["La", 0.8471, 0.8137, 0.7834], ["Hf", 0.6668, 0.9804, 0.9768], ["O", 0.2076, 0.5008, 0.8992], ["O", 0.8143, 0.2758, 0.1791], ["O", 0.3237, 0.0211, 0.4492], ["O", 0.1145, 0.8606, 0.0412], ["La", 0.3154, 0.074, 0.6517]]}, "structure_after_r2scan": {"lattice_angstrom": [[11.232, 0.065, -0.022], [0.065, 11.412, 0.001], [-0.022, 0.001, 11.195]], "sites_fractional": [["O", 0.0812, 0.13, 0.4734], ["Hf", 0.9046, 0.3793, 0.3], ["Hf", 0.5122, 0.3403, 0.6833], ["Hf", 0.6261, 0.4206, 0.1898], ["O", 0.2518, 0.2142, 0.3142], ["O", 0.0265, 0.171, 0.0496], ["O", 0.9124, 0.2786, 0.4416], ["Hf", 0.1885, 0.9507, 0.9069], ["Hf", 0.994, 0.5767, 0.5474], ["La", 0.6771, 0.597, 0.4923], ["O", 0.2546, 0.2579, 0.5694], ["O", 0.672, 0.9674, 0.7966], ["Hf", 0.1303, 0.3014, 0.4484], ["La", 0.4917, 0.8027, 0.7923], ["O", 0.573, 0.3394, 0.0445], ["O", 0.0011, 0.3135, 0.8524], ["O", 0.262, 0.4407, 0.4062], ["O", 0.5066, 0.9409, 0.6192], ["Hf", 0.2143, 0.8037, 0.1897], ["O", 0.2099, 0.8063, 0.3698], ["La", 0.0962, 0.6551, 0.9439], ["Hf", 0.1769, 0.1676, 0.1617], ["O", 0.1814, 0.9217, 0.6101], ["O", 0.8716, 0.8249, 0.2415], ["O", 0.1251, 0.0027, 0.2402], ["La", 0.4258, 0.2182, 0.4024], ["O", 0.2596, 0.0461, 0.0471], ["O", 0.47, 0.6284, 0.427], ["O", 0.0263, 0.6903, 0.7079], ["Hf", 0.669, 0.2666, 0.9138], ["O", 0.982, 0.465, 0.1101], ["O", 0.8782, 0.694, 0.4682], ["La", 0.5001, 0.7045, 0.1321], ["O", 0.7066, 0.0527, 0.1425], ["O", 0.1705, 0.6266, 0.5384], ["O", 0.2286, 0.7883, 0.8344], ["Hf", 0.9067, 0.086, 0.5048], ["O", 0.9207, 0.1419, 0.679], ["O", 0.5477, 0.8574, 0.9949], ["O", 0.6199, 0.4075, 0.5649], ["O", 0.8449, 0.0393, 0.336], ["La", 0.8182, 0.3308, 0.6349], ["O", 0.6605, 0.2184, 0.7405], ["O", 0.011, 0.5032, 0.373], ["O", 0.5154, 0.6261, 0.929], ["Hf", 0.6944, 0.5689, 0.9002], ["O", 0.3625, 0.9937, 0.8457], ["O", 0.9854, 0.9234, 0.475], ["Hf", 0.9841, 0.1333, 0.8422], ["O", 0.8214, 0.1675, 0.9359], ["O", 0.08, 0.6719, 0.1774], ["La", 0.9208, 0.9878, 0.1321], ["O", 0.5989, 0.2824, 0.2996], ["O", 0.8612, 0.6499, 0.933], ["O", 0.3853, 0.2725, 0.8204], ["O", 0.8398, 0.5233, 0.6174], ["O", 0.5886, 0.4224, 0.8264], ["O", 0.2928, 0.6576, 0.1039], ["Hf", 0.1529, 0.9668, 0.4195], ["O", 0.3856, 0.8472, 0.2161], ["O", 0.6783, 0.6921, 0.7644], ["O", 0.5539, 0.0466, 0.3624], ["O", 0.4689, 0.4958, 0.1837], ["O", 0.6844, 0.5704, 0.0856], ["Hf", 0.8251, 0.8498, 0.4114], ["La", 0.4537, 0.8602, 0.4208], ["Hf", 0.6889, 0.1275, 0.3043], ["La", 0.8684, 0.6447, 0.1624], ["O", 0.55, 0.1293, 0.9577], ["Hf", 0.1892, 0.7609, 0.6597], ["La", 0.4046, 0.4585, 0.9728], ["O", 0.1701, 0.1301, 0.827], ["Hf", 0.339, 0.563, 0.5193], ["O", 0.6587, 0.7882, 0.3966], ["Hf", 0.3736, 0.1475, 0.9475], ["O", 0.7304, 0.1583, 0.5058], ["Hf", 0.6409, 0.0553, 0.6356], ["O", 0.4929, 0.1796, 0.5997], ["O", 0.8135, 0.891, 0.9842], ["Hf", 0.924, 0.3268, 0.0202], ["O", 0.0665, 0.3033, 0.254], ["O", 0.3776, 0.4566, 0.6533], ["O", 0.362, 0.7171, 0.6307], ["O", 0.7585, 0.4964, 0.3079], ["O", 0.7797, 0.9477, 0.5722], ["O", 0.2934, 0.2696, 0.0621], ["La", 0.18, 0.4999, 0.2217], ["O", 0.7897, 0.4039, 0.9233], ["O", 0.0573, 0.4044, 0.5902], ["O", 0.0133, 0.9591, 0.8541], ["La", 0.184, 0.3543, 0.7537], ["La", 0.8448, 0.8169, 0.7868], ["Hf", 0.6606, 0.9813, 0.9813], ["O", 0.2102, 0.4993, 0.8991], ["O", 0.8087, 0.3014, 0.1651], ["O", 0.3215, 0.0244, 0.4482], ["O", 0.1201, 0.8549, 0.0403], ["La", 0.316, 0.0749, 0.6514]]}, "run_times": ["r²SCAN and HSE06 on the channel's crystal in our DFT code (8 atoms): 44 s on 16 vCPUs (Intel Xeon).", "melt, quench and vibrations of the glass with PET-MAD, 6 runs (98 atoms): 1,473 to 1,861 s each on 4 vCPUs (AMD EPYC).", "r²SCAN relaxation of the glass in our DFT code, 6 runs (98 atoms): 194 to 507 s each on 16 vCPUs (AMD EPYC, Intel Xeon).", "levels of the glass in our DFT code, once with HSE06 and twice with dielectric-dependent PBE0, 6 runs (98 atoms): 481 to 1,260 s each on 16 vCPUs (AMD EPYC, Intel Xeon).", "melt and quench of the insulator on the channel with PET-MAD, 10 runs (216 atoms): 519 to 1,538 s each on 16 vCPUs (AMD EPYC, Intel Xeon).", "r²SCAN relaxation of the stack in our DFT code, 10 runs (216 atoms): 278 to 706 s each on 16 vCPUs (AMD EPYC, Intel Xeon)."]}